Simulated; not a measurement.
{"formula": "Fe2Co5Pt5", "space_group": "C2/m", "property": "relaxed structure and formation energy", "method": {"name": "r²SCAN", "program": "our DFT code", "known_error": "On magnetic metals in our tests, it missed measured formation enthalpies by 0.08 eV per atom and volumes by 2% on average. Its competing phases and elements may have used any of our builds. Put on one zero, their energies agreed within 0.13 meV per atom in nine of ten, but about one magnetic run in fifty ended in another state."}, "notes": ["A learned potential took the relaxation's first steps, and DFT finished it. No distortion of lower symmetry was looked for, except any that an order of spins or orbitals brings, so the crystal may be unstable against one.", "The values with spin–orbit coupling rest on a further run, with no atom moved and the spins started along c. All the others leave it out. In our tests on six compounds, our DFT code and VASP differed by 0.01 eV per atom on average in the coupling's effect on the formation energy.", "The hull is built from a list of measured and predicted phases of these elements, in the same method. Most of those were relaxed by a learned potential and then loosely by DFT, which in a few left the potential's cell as it was.", "In our tests the cohesive energies of 22 transition metals missed by 0.4 eV per atom on average, and a compound carries its elements' errors in proportion.", "The states at the Fermi level are averaged over about 0.1 eV.", "A label such as Co1 counts that element's sites, in the structure's order.", "The formation energy is relative to ferromagnetic bcc Fe, ferromagnetic fcc Co (lower in r²SCAN than its usual form) and fcc Pt.", "Our list of phases has no other structure of this formula, so none was compared.", "r²SCAN puts the magnetic metals Cr, Fe and Co too low in energy beside many of their compounds, so one that has been made can seem unstable, most of all where that element is among its competing phases. In our tests, the formation energies of CoSb, Co₂P, Zr₂Co, HfCo₂, FeGe, FeSi and Cr₃Si lay about 0.1 to 0.2 eV per atom above measured ones, but those of Pt's alloys with Cr or Fe (CrPt₃, FePt, FePt₃ and Fe₃Pt) lay about as far below.", "r²SCAN can give a metal moments that are too large, or that the real one lacks, and can choose the wrong order."], "values": {"formation_energy_eV_per_atom": -0.155, "energy_above_hull_meV_per_atom": 80, "cohesive_energy_eV_per_atom": 5.27, "band_gap_eV": 0.0, "states_at_fermi_level_per_eV_per_atom": 0.65, "unenhanced_sommerfeld_coefficient_mJ_per_K2_per_mol_of_atoms": 1.52, "density_g_per_cm3": 14.52, "volume_Å3_per_atom": 13.17, "magnetic_order": "ferromagnetic", "kind_of_order_is_decided_in_this_method": true, "net_moment_μB_per_formula_unit": 18.22, "formation_energy_with_spin_orbit_eV_per_atom": -0.144, "band_gap_with_spin_orbit_eV": 0.0, "states_at_fermi_level_with_spin_orbit_per_eV_per_atom": 0.65, "dimensions_of_bonding": 3, "is_polar": false, "nearest_neighbours_Å": {"Co–Co": 2.44, "Fe–Co": 2.47, "Co–Pt": 2.55, "Fe–Pt": 2.6}, "neighbours": {"Fe": "3 Co (2 at 2.47 and 1 at 2.67 Å), 6 Pt (2 at 2.60, 2 at 2.61 and 2 at 2.63 Å) and 2 Fe at 2.75 Å", "Co1": "8 Pt (4 at 2.55 and 4 at 2.72 Å), 2 Fe at 2.67 Å and 2 Co at 2.75 Å [cuboctahedron]", "Co2": "6 Co (2 at 2.44, 2 at 2.48 and 2 at 2.75 Å) and 5 Pt (3 at 2.62 and 2 at 2.69 Å)", "Co3": "4 Co (2 at 2.44 and 2 at 2.75 Å), 2 Fe at 2.47 Å and 6 Pt at 2.69 to 2.77 Å [anticuboctahedron]", "Pt1": "4 Fe at 2.61 Å, 6 Co (4 at 2.69 and 2 at 2.77 Å) and 2 Pt at 2.75 Å [distorted cuboctahedron]", "Pt2": "5 Co (2 at 2.55, 2 at 2.69 and 1 at 2.70 Å), 2 Fe at 2.60 Å and 5 Pt (1 at 2.72, 2 at 2.73 and 2 at 2.75 Å) [cuboctahedron]", "Pt3": "7 Co (3 at 2.62, 2 at 2.72 and 2 at 2.74 Å), 2 Fe at 2.63 Å and 3 Pt (1 at 2.72 and 2 at 2.75 Å) [anticuboctahedron]"}, "lowest_mixture_of_other_formulas": [{"formula": "FeCoPt2", "space_group": "P4/mmm", "share_of_atoms": 0.667, "formation_energy_eV_per_atom": -0.293, "structure_is_from": "OQMD"}, {"formula": "Co3Pt", "space_group": "P6_3/mmc", "share_of_atoms": 0.333, "formation_energy_eV_per_atom": -0.117, "structure_is_from": "the Materials Project"}], "energy_above_that_mixture_meV_per_atom": 80}, "structure": {"cell": {"a": 13.315, "b": 2.747, "c": 9.444, "beta": 113.82}, "sites": [["Fe", "4i", 0.0521, 0, 0.7552], ["Co", "2a", 0, 0, 0], ["Co", "4i", 0.1793, 0, 0.5205], ["Co", "4i", 0.2963, 0, 0.2545], ["Pt", "2d", 0, 0.5, 0.5], ["Pt", "4i", 0.3373, 0, -0.0036], ["Pt", "4i", 0.3791, 0, 0.737]], "relaxed_in": "r²SCAN", "before_relaxation": {"source": "a calculated one from the Alexandria database", "space_group": "C2/m", "cell": {"a": 13.706, "b": 2.693, "c": 9.754, "beta": 117.36}, "sites": [["Fe", "4i", 0.0321, 0, 0.749], ["Co", "2a", 0, 0, 0], ["Co", "4i", 0.1714, 0, 0.5115], ["Co", "4i", 0.3063, 0, 0.2559], ["Pt", "2d", 0, 0.5, 0.5], ["Pt", "4i", 0.3382, 0, 0.0035], ["Pt", "4i", 0.3646, 0, 0.742]]}}, "run_times": {"relaxation_and_ground_state": ["The learned potential PET-OMat, first guess at the structure, which DFT may not use (12 atoms): 8 s on 4 vCPUs (AMD EPYC).", "Our DFT code, r²SCAN single point, 2 runs (12 atoms): 14 s (300 k-points, light settings) and 18 s (60 k-points, spin-polarised) on 4 vCPUs (AMD EPYC).", "Our DFT code, r²SCAN single point, 44 runs (spin-polarised): from 13 s (12 atoms, 300 k-points, light settings) to 3.3 min (24 atoms, 200 k-points, light settings) on 16 vCPUs (AMD EPYC), summing to 36 min.", "Our DFT code, r²SCAN relaxation, 4 runs (spin-polarised): from 54 s (12 atoms, 240 k-points, 12 steps) to 2.0 min (24 atoms, 150 k-points, 7 steps) on 16 vCPUs (AMD EPYC), summing to 6.2 min.", "Our DFT code, r²SCAN single point with band energies, 2 runs (12 atoms, 576 k-points, bands at 202 k-points, spin-polarised): 49 s each on 16 vCPUs (AMD EPYC).", "Our DFT code, r²SCAN single point with density of states (12 atoms, 135 k-points, 1,080-point k-mesh for the density of states, spin-polarised): 31 s on 16 vCPUs (AMD EPYC).", "Our DFT code, r²SCAN+SOC single point with density of states (12 atoms, 135 k-points, 1,080-point k-mesh for the density of states): 1.7 min on 16 vCPUs (AMD EPYC).", "Together these used 12 vCPU-hours."]}}